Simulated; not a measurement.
{"formula": "Sr2PdP2", "space_group": "C2/m", "property": "optical response and colour of a metal", "method": {"name": "r²SCAN", "program": "dft", "known_error": "In our tests on 21 metals, its reflectance near 633 nm missed the measured one by 4 percentage points in the median, but by 19 to 28 in copper, TiN and AuAl₂, and in an earlier test by 38 in VN."}, "notes": ["The spectrum is that of independent particles, without local fields or spin–orbit coupling. The free electrons' damping isn't calculated, but taken as 0.1 eV. The transitions between bands are smeared by 0.1 eV, and their lifetimes, which would smooth peaks and dips, are left out.", "A reflectance is a flat surface's at normal incidence, and the colour is that of its mirror reflection in daylight. They and ε are means over polarisations. The film is free-standing and has that mean ε, and the sunlight is AM1.5G. The sphere is far smaller than the wavelength, and a value for a range is a mean over photon energy.", "The lowest plasmon is taken as the first energy at which ε₁ rises through zero with an ε₂ under 2, or under 5 if that zero is sharp. The strongest peak of energy loss can lie far higher. Over 8 eV ε₁ often grazes zero, so the plasmon can be many eV wide, and another zero could have counted. Its energy hasn't been tested against measurement."], "structure": {"cell": {"a": 11.371, "b": 4.099, "c": 10.854, "beta": 109.64}, "sites": [["Sr", "4i", 0.0878, 0, 0.404], ["Sr", "4i", 0.2989, 0, 0.8559], ["Pd", "4i", 0.4292, 0, 0.1761], ["P", "4i", 0.0362, 0, 0.9165], ["P", "4i", 0.3443, 0, 0.354]], "relaxed_in": "r²SCAN", "starting_structure": "a calculated one from the Alexandria database"}, "values": {"unscreened_plasma_energy_of_free_electrons_eV": 2.46, "least_unscreened_plasma_energy_over_polarisations_eV": 0.75, "polarisation_of_plasmon_and_onset": "in the direction in which the crystal conducts best", "lowest_plasmon_eV": 13.98, "interband_onset_eV": null, "reflectance_percent": {"450 nm": 30, "550 nm": 32, "633 nm": 33, "650 nm": 33}, "permittivity_at_633_nm": {"ε1": 6.8, "ε2": 8.3}, "interband_ε2": {"0.5 eV": 7.4, "0.75 eV": 11, "1 eV": 14, "1.25 eV": 6.2, "1.5 eV": 3.4, "2 eV": 8.3, "3 eV": 8.1, "5 eV": 5.6}, "colour_CIELAB": {"L*": 63, "a*": 0, "b*": 1, "C*": 1}, "sunlight_absorbed_by_an_opaque_piece_percent": 62, "daylight_through_a_10_nm_film_percent": 45, "width_of_hyperbolic_range_eV": 0.35, "absorption_of_a_small_sphere_in_water_um2_per_um3": {"400 to 700 nm": 14, "700 to 1350 nm": 9.0}, "mean_interband_ε2_from_800_to_2500_nm": 9.1}, "ground_state": {"method": "r²SCAN", "program": "dft", "energy_above_hull_meV_per_atom": 44, "magnetic_order": "none"}, "notes_on_the_results": {"notes": ["The free electrons' plasma energy is 2.46 eV (3.9 along b, 1.5 at 7° from a and 0.7 nearly perpendicular to the ab plane). The plasmon is given for light polarised in the direction in which the crystal conducts best. That polarisation's ε₁ first rises through zero at 1.50 eV, but with an ε₂ of 3.4 that is too damped to count as a plasmon. With such a loss a zero counts only if its width is under a fifth of its energy, and this one's width is 0.31 eV. The lowest zero that is sharp, or has little loss, is the plasmon at 13.98 eV.", "Up to 8 eV, the mean ε₂ of the transitions between bands has local peaks of 16 at 1.0 eV and 8.5 at 2.2 eV. For light polarised in the direction in which the crystal conducts best, the ε₂ of the transitions between bands is already over 1 at 0.3 eV, the lowest energy that is looked at, so no onset is given. A clear window, in which it stays under 1 just above the plasmon, is looked for only where the plasmon lies under 5 eV.", "At 633 nm, by axis, ε is 1.5 + 5.3i along b, 7.4 + 5.7i at 38° from a and 12 + 14i at 18° from c. Depending on the polarisation, the reflectance runs from 27 to 42%, a contrast of 15 points.", "Between 0.5 and 5 eV, a small sphere of it in water absorbs with its most prominent peak at 1.36 eV, where its cross-section for each volume is 25 μm² per μm³ and ε is −3.9 + 2.7i for the polarisation that absorbs most. By 5 eV that cross-section has risen further, to 52. The sphere's plasmon needs ε₁ near −3.5 and a small ε₂.", "From 0.74 eV to 1.09 eV the crystal is hyperbolic: ε₁ is negative for one polarisation and positive for another, and in both larger in size than ε₂. The loss matters least at 1.08 eV, where ε is −14 + 8.2i along b and 6.9 + 2.4i at 49° from a. Its lower end is set by the negative ε₁, and just beyond it ε is −23 + 23i along b. Its upper end is set by the positive ε₁, and just beyond it ε is 7.7 + 12i at 8° from a. The next widest such range is from 0.36 to 0.70 eV."]}, "run_times": {"this_property": ["r²SCAN single point with independent-particle optics (10 atoms, 288 k-points, 144-point k-mesh for the optics, 146 bands, k·p interpolation between the k-points): 42 s on 16 vCPUs (AMD EPYC)."]}}